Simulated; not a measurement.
{"formula": "BaAsSe2", "space_group": "C2", "property": "dielectric response", "method": {"name": "r²SCAN perturbation theory for the field, and r²SCAN+rVV10 finite displacements for the vibrations, at 0 K", "program": "dft", "known_error": "In our tests against measurements, in r²SCAN, electronic permittivities of main-group and closed-shell compounds were typically 4% too high (65 crystals), and static ones under 20 were 4% off (85, mostly measured at room temperature)."}, "notes": ["In our tests on crystals that have gaps under 1.5 eV and no Pb or Bi, the electronic permittivity was up to 40% off.", "The indices and the reflectance, at normal incidence, hold well below the gap and above the vibrations, and the polarisability is by Clausius and Mossotti's relation. A single permittivity is a mean over directions, and the single index and the reflectance follow from the mean electronic permittivity. The principal indices are listed lowest first, and the birefringence is their spread.", "Tensors have x along a and y in the plane of a and b, and a Born tensor is that of the atom at its site's listed position, with a row for each direction of the field. An element's sites are numbered in the structure's order.", "The listed frequencies are harmonic, at Γ and transverse, with each degenerate set given once. Stability away from Γ wasn't calculated.", "The static permittivity is for a cell that keeps its shape, so it leaves out any part from a piezoelectric strain.", "The remaining notes are on the crystal's structure and ground state.", "The gap in r²SCAN+rVV10 is typically 20 to 30% too narrow, by our tests."], "structure": {"cell": {"a": 12.463, "b": 6.481, "c": 6.125, "beta": 91.24}, "sites": [["Ba", "4c", 0.1818, 0, 0.2499], ["As", "4c", 0.0172, 0.5357, 0.6987], ["Se", "4c", 0.0799, 0.879, 0.7483], ["Se", "4c", 0.1743, 0.5029, 0.2437]], "relaxed_in": "r²SCAN+rVV10", "starting_structure": "a calculated one from the Alexandria database"}, "values": {"static_permittivity": 14.3, "electronic_permittivity": 7.03, "ionic_permittivity": 7.26, "refractive_index": 2.65, "principal_refractive_indices": [2.408, 2.447, 3.05], "birefringence": 0.642, "reflectance_below_the_gap": 0.205, "electronic_polarisability_Å3_per_formula_unit": 19.7, "static_permittivity_tensor": [[20.2, 0, -0.6], [0, 11.0, 0], [-0.6, 0, 11.7]], "electronic_permittivity_tensor": [[9.28, 0, -0.28], [0, 5.99, 0], [-0.28, 0, 5.82]], "born_charges_e": [{"site": "Ba", "mean": 2.88, "tensor": [[3.09, 0.59, -0.02], [0.73, 2.86, 0.02], [-0.02, 0.01, 2.69]]}, {"site": "As", "mean": 0.68, "tensor": [[0.55, 1.46, -0.31], [0.67, 0.97, 0], [-0.29, 0.26, 0.53]]}, {"site": "Se1", "mean": -1.92, "tensor": [[-2.12, -1.33, -0.05], [-0.49, -2.11, -0.11], [-0.01, -0.39, -1.54]]}, {"site": "Se2", "mean": -1.64, "tensor": [[-1.52, -0.27, 0.38], [0.17, -1.72, 0], [0.33, 0.01, -1.69]]}], "infrared_active_frequencies_cm-1": [41, 45, 54, 58, 67, 67, 73, 75, 100, 108, 114, 125, 138, 143, 157, 162, 228, 237, 239, 252, 257], "permittivity_that_each_adds": [0.44, 0.2, 0.77, 0.09, 1.55, 0.15, 0.63, 1.8, 0.0, 0.56, 0.01, 0.15, 0.0, 0.21, 0.27, 0.07, 0.02, 0.04, 0.04, 0.18, 0.1], "other_optical_frequencies_cm-1": [], "highest_polar_longitudinal_frequency_cm-1": 265}, "ground_state": {"method": "r²SCAN+rVV10", "program": "dft", "energy_above_hull_meV_per_atom": 77, "magnetic_order": "none"}, "notes_on_the_results": {"notes": ["Of the 7.26 that the ions add to the mean permittivity, 1.80 comes from the vibration at 75 cm⁻¹ (kinetic energy 48% Ba, 40% Se and 11% As), 1.55 from that at 67 cm⁻¹ (62% Ba, 26% Se and 12% As) and 0.77 from that at 54 cm⁻¹ (51% Ba, 33% Se and 17% As). The lowest vibration that adds 0.1 or more is at 41 cm⁻¹ (53% Se, 34% As and 14% Ba), and adds 0.44. The polar vibrations' mean frequency, weighted by what each adds and taken over inverse squares, is 68 cm⁻¹.", "The lowest optical vibration's kinetic energy is 53% Se, 34% As and 14% Ba, and the highest one's 71% As and 29% Se."]}, "run_times": {"this_property": ["r²SCAN+rVV10 finite-difference Γ-point phonons with their ground state (8 atoms, 72 k-points): 74 s on 16 vCPUs (AMD EPYC).", "r²SCAN DFPT permittivity and Born charges with their ground state (8 atoms, 72 k-points, 8×8×8 k-mesh for the density and further k-points of its own for the field's response): 2.8 min on 16 vCPUs (AMD EPYC).", "Together these used 64 vCPU-minutes."]}}